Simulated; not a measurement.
{"formula": "SrBi2SnS6", "space_group": "R3", "property": "Bader charges", "method": {"name": "r²SCAN+rVV10, with Bader's analysis of the density", "program": "our DFT code", "known_error": "In our tests on over 100 crystals, our DFT code's and VASP's mean charges of an element differed by 0.01 e in the median, and by about 0.3 e at most, in perchlorates, where our DFT code's match a calculation with all the electrons."}, "notes": ["A Bader charge is not an oxidation state: in a salt it's usually smaller, and in an alloy it also counts how the atoms share the space.", "Our own script averages the atoms' charges, and gives any maximum of the density on a bond between two like atoms of a non-metal or metalloid to those atoms.", "The values leave out spin–orbit coupling.", "The remaining notes are on the crystal's structure and ground state.", "Without spin–orbit coupling, the gap in r²SCAN+rVV10 of a compound of Pb, Bi or Po can be far wider than the real one, as it is in PbTe and Bi₂Te₃.", "With spin–orbit coupling a gap in r²SCAN+rVV10 is usually too narrow, so it needn't be nearer the real one than the gap without."], "structure": {"cell": {"a": 7.027, "c": 18.532}, "sites": [["Sr", "3a", 0, 0, 0], ["Bi", "3a", 0, 0, 0.2047], ["Bi", "3a", 0, 0, 0.7132], ["Sn", "3a", 0, 0, 0.5136], ["S", "9b", 0.0382, 0.3371, 0.1102], ["S", "9b", 0.0629, 0.6836, 0.272]], "relaxed_in": "r²SCAN+rVV10", "starting_structure": "a calculated one from the Alexandria database"}, "values": {"mean_charges_e": {"Sr": 1.54, "Bi": 1.4, "Sn": 1.73, "S": -1.01}, "mean_basin_volumes_Å3": {"Sr": 19.1, "Bi": 23.0, "Sn": 15.0, "S": 30.7}}, "ground_state": {"method": "r²SCAN+rVV10", "program": "our DFT code", "energy_above_hull_meV_per_atom": 90, "magnetic_order": "none"}, "run_times": {"this_property": ["Our DFT code, r²SCAN+rVV10 single point with Bader charges (10 atoms, 162 k-points): 33 s on 4 vCPUs (AMD EPYC)."]}}